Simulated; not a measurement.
{"formula": "Zr2FeGa3", "space_group": "P6_3/mmc", "property": "altermagnetism and spin splitting", "method": {"name": "r²SCAN", "program": "dft", "known_error": "Its classing of a given order agreed with a second analysis for all 137 antiferromagnets in our tests, so it is as sure as the calculated order and structure."}, "notes": ["The remaining notes are on the crystal's structure and ground state.", "r²SCAN puts the magnetic metals Cr, Fe and Co too low in energy beside many of their compounds, so one that has been made can seem unstable, most of all where that element is among its competing phases.", "r²SCAN can give a metal moments that are too large, or that the real one lacks, and can choose the wrong order."], "caution": "The crystal's structure or ground state is in some doubt; see the notes after the results.", "structure": {"cell": {"a": 5.222, "c": 8.373}, "sites": [["Zr", "4f", "1/3", "2/3", 0.0595], ["Fe", "2a", 0, 0, 0], ["Ga", "6h", 0.8318, 0.6636, 0.25]], "relaxed_in": "r²SCAN", "starting_structure": "a calculated one from the Alexandria database"}, "values": {"is_altermagnet": false, "largest_spin_moment_within_a_sphere_μB": 2.71, "best_other_order_less_best_altermagnet_meV_per_magnetic_atom": -38}, "ground_state": {"method": "r²SCAN", "program": "dft", "energy_above_hull_meV_per_atom": 57, "magnetic_order": "antiferromagnetic"}, "notes_on_the_results": {"notes": ["In the calculated order, spins are opposed in all of the Fe–Fe pairs at 4.19 Å and in 2/3 at 5.22 Å. The real crystal's pattern can be another.", "It isn't an altermagnet, since a translation takes one spin's atoms to the other's, which makes the two spins' bands the same at every k-point. Of the orders that were searched, the best altermagnet lies 38 meV per Fe higher. That compares the best order of each sort on the structure and k-points of the search's rougher runs, and so leaves out what each gains by relaxing.", "The remaining notes are on the crystal's structure and ground state.", "A non-collinear magnetic order, of which none was calculated, is likely to be lower.", "In its magnetic order, a distortion strains the crystal by up to 0.3%, which is averaged out in the structure that is given."]}}